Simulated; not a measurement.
{"formula": "Sc4CNS2", "space_group": "P-3m1", "property": "Bader charges", "method": {"name": "r²SCAN, with Bader's analysis of the density", "program": "our DFT code", "known_error": "In our tests on over 100 crystals, our DFT code's and VASP's mean charges of an element differed by 0.01 e in the median, and by about 0.3 e at most, in perchlorates, where our DFT code's match a calculation with all the electrons."}, "notes": ["A Bader charge is not an oxidation state: in a salt it's usually smaller, and in an alloy it also counts how the atoms share the space.", "Our own script averages the atoms' charges, and gives any maximum of the density on a bond between two like atoms of a non-metal or metalloid to those atoms.", "Electrons between the atoms, as in an electride, count as an atom's unless the density has a maximum there."], "values": {"mean_charges_e": {"Sc": 1.75, "C": -2.18, "N": -1.99, "S": -1.41}, "mean_basin_volumes_Å3": {"Sc": 9.8, "C": 17.8, "N": 15.8, "S": 23.1}}, "structure": {"cell": {"a": 3.407, "c": 11.815}, "sites": [["Sc", "2d", "1/3", "2/3", 0.1027], ["Sc", "2d", "1/3", "2/3", 0.3991], ["C", "1a", 0, 0, 0], ["N", "1b", 0, 0, 0.5], ["S", "2d", "1/3", "2/3", 0.7447]], "relaxed_in": "r²SCAN", "starting_structure": "a calculated one from the Open Quantum Materials Database"}, "ground_state": {"method": "r²SCAN", "program": "our DFT code", "energy_above_hull_meV_per_atom": 43, "magnetic_order": "none"}, "run_times": {"this_property": ["Our DFT code, r²SCAN single point with Bader charges (8 atoms, 972 k-points): 26 s on 4 vCPUs (Intel Xeon)."]}}